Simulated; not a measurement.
{"formula": "BaZrBr6", "space_group": "C2/m", "property": "effective masses", "method": {"name": "r²SCAN+rVV10 without spin–orbit coupling or phonons, as the bare bands' conductivity masses, averaged over each edge's carriers at 300 K", "program": "The DFT code and BoltzTraP2 26.3.1", "known_error": "In our tests against HSE06 with spin–orbit coupling, r²SCAN's mean masses were 8% off for the electrons of 12 semiconductors and 13% off for the holes of nine, which were mostly too light."}, "notes": ["A carrier's mass is the harmonic mean over directions.", "The distance to the next band is the least at one k-point, among the states within 0.1 eV of the edge.", "Coordinates of k are in the reciprocal axes of the conventional cell.", "The remaining notes are on the crystal's structure and ground state.", "The gap of a halide in r²SCAN+rVV10 is typically 25 to 35% too narrow, by our tests."], "values": {"electron_mass_mₑ": 1.9, "electron_masses_by_direction_mₑ": {"at 9° from the normal to the bc plane": 1.4, "along b": 1.9, "at 9° from c": 2.9}, "electron_mass_within_layers_mₑ": 1.9, "electron_density_of_states_mass_mₑ": 1.9, "effective_density_of_conduction_states_at_300_K_per_cm3": 6.6e+19, "conduction_bottom_at": "zone-boundary point k = (0, 1, 0)", "distance_to_the_next_conduction_band_eV": 0.14, "hole_mass_mₑ": 1.9, "hole_masses_by_direction_mₑ": {"along b": 0.91, "at 18° from the normal to the ab plane": 3.3, "at 18° from a": 6.3}, "hole_mass_within_layers_mₑ": 4.3, "hole_density_of_states_mass_mₑ": 3.1, "effective_density_of_valence_states_at_300_K_per_cm3": 1.3e+20, "valence_top_at": "zone-boundary point k = (0, 0, 0.5)", "distance_to_the_next_valence_band_eV": 0.06}, "structure": {"cell": {"a": 7.754, "b": 10.945, "c": 6.692, "beta": 104.73}, "sites": [["Ba", "2a", 0, 0, 0], ["Zr", "2d", 0, 0.5, 0.5], ["Br", "4i", 0.2266, 0, 0.6589], ["Br", "8j", 0.1569, 0.3304, 0.7631]], "relaxed_in": "r²SCAN+rVV10", "starting_structure": "a calculated one from the Alexandria database"}, "ground_state": {"method": "r²SCAN+rVV10", "program": "dft", "energy_above_hull_meV_per_atom": 53, "magnetic_order": "none"}, "run_times": {"this_property": ["r²SCAN+rVV10 single point with band energies, 5 runs (8 atoms, 36 k-points): from 6 s (bands at 64 k-points) to 13 s (bands at 320 k-points) on 16 vCPUs (Intel Xeon), summing to 47 s.", "r²SCAN+rVV10 single point with band energies (8 atoms, 36 k-points, bands at 1 k-point): 7 s on 4 vCPUs (Intel Xeon).", "BoltzTraP2, band interpolation and Boltzmann transport (8 atoms, 7 bands, 578 irreducible k-points): 7 s on 4 vCPUs (Intel Xeon).", "Together these used 13 vCPU-minutes."]}}